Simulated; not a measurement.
{"formula": "Ca2SeS", "space_group": "R-3m", "property": "surface energy and band edges", "of": {"face": "(1 0 -1 7)", "termination": "half a plane of Se, with Ca at 0.61 Å beneath it as cut"}, "method": {"name": "r²SCAN on a slab, with HSE06 for the band edges that are marked so", "program": "dft", "known_error": "In our tests on ten faces, ionisation energies were on average 0.4 eV off in HSE06 and 0.8 in r²SCAN, and up to 1.1 and 1.7 too low (MgO), and seven faces' affinities 0.3 and 0.4 eV off on average, and up to 0.9 and 1.2; the surface energy is untested."}, "notes": ["The band edges are the crystal's own, and leave out the face's states in the gap.", "The cut leaves half of one plane on each side, and a face that ends in a whole plane can have very different values.", "The cut breaks 11.4 Ca–Se (2.94 Å) and 4.6 Ca–S (2.87 Å) bonds per nm², for the two new faces together.", "The slab is bare and stoichiometric. A learned potential (PET-OMat) chose its cut and starting positions, from which r²SCAN relaxed it, with its middle held. A reconstruction may have been missed.", "The remaining notes are on the crystal's structure and ground state.", "The gap in r²SCAN is typically 20 to 30% too narrow, by our tests."], "values": {"surface_energy_J_per_m2": 0.76, "ionisation_energy_eV": 5.43, "electron_affinity_eV": 2.87, "ionisation_energy_hse06_eV": 5.73, "electron_affinity_hse06_eV": 2.65, "gap_at_face_eV": 2.29, "filled_surface_states_above_valence_top_eV": 0.26, "tensile_surface_stress_averaged_over_directions_N_per_m": 0.3, "outer_atoms_move_out_from_slab_middle_A": {"Se": 0.11}}, "structure": {"cell": {"a": 4.11, "c": 20.158}, "sites": [["Ca", "6c", 0, 0, 0.2471], ["Se", "3a", 0, 0, 0], ["S", "3b", 0, 0, 0.5]], "relaxed_in": "r²SCAN", "starting_structure": "a calculated one from the Alexandria database", "slab": {"atoms": 80, "thickness_A": 22.4, "surface_cell": {"a": 8.22, "b": 10.88, "gamma": 100.9}}}, "ground_state": {"method": "r²SCAN", "program": "dft", "energy_above_hull_meV_per_atom": 7, "magnetic_order": "none"}, "notes_on_the_results": {"notes": ["Another cut of this face gives 0.76 J/m²."]}, "run_times": {"this_property": ["The learned potential PET-OMat, first guess at the structure, which DFT may not use (4 atoms): 11 s on 4 vCPUs (AMD EPYC).", "The learned potential PET-OMat, screening and relaxations of candidate slabs, 3 runs (at most 128 atoms): from 30 s (1 face) to 78 s (13 faces) on 16 vCPUs, summing to 2.4 min.", "r²SCAN relaxation in a fixed cell, 8 runs (cell with vacuum): from 12 s (20 atoms, 8 k-points, 4 steps) to 85 s (80 atoms, 4 k-points, 4 steps) on 16 vCPUs (AMD EPYC), summing to 5.5 min.", "r²SCAN single point, 7 runs: from 7 s (4 atoms, 114 k-points) to 37 s (32 atoms, 4 k-points, cell with vacuum) on 4 vCPUs (AMD EPYC), summing to 2.3 min.", "r²SCAN single point, 8 runs (cell with vacuum): from 14 s (32 atoms, 6 k-points) to 49 s (80 atoms, 6 k-points) on 16 vCPUs (AMD EPYC), summing to 4.5 min.", "r²SCAN single point with band energies, 4 runs (cell with vacuum): from 36 s (28 atoms, 15 k-points, bands at 26 k-points) to 3.4 min (80 atoms, 6 k-points, bands at 17 k-points) on 16 vCPUs (AMD EPYC), summing to 7.8 min.", "r²SCAN single point with band energies, 2 runs (4 atoms, bands at 1 k-point): 4 s (64 k-points) and 5 s (108 k-points) on 4 vCPUs (AMD EPYC).", "HSE06 single point, 5 runs: from 6 s (4 atoms, 108 k-points) to 3.1 min (56 atoms, 4 k-points, cell with vacuum) on 16 vCPUs (AMD EPYC), summing to 7.4 min.", "Together these used 7.6 vCPU-hours.", "These runs were for 4 cuts of its faces together."]}}